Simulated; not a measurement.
{"formula": "ScTiCo", "space_group": "P-62m", "property": "magnetic ground state among collinear orders", "method": {"name": "r²SCAN", "program": "dft", "known_error": "On metals of V to Ni other than oxides and halides in our tests, it told rightly whether a magnet has a net moment or is an antiferromagnet in 82 of 96, made strong magnets' net moments 14% too large on average, and gave moments to 13 of 22 that have no magnetic order. Its competing phases and elements may have used any of our builds. Put on one zero, their energies agreed within 0.13 meV per atom in nine of ten, but about one magnetic run in fifty ended in another state."}, "notes": ["r²SCAN puts the magnetic metals Cr, Fe and Co too low in energy beside many of their compounds, so one that has been made can seem unstable, most of all where that element is among its competing phases."], "structure": {"cell": {"a": 6.253, "c": 4.353}, "sites": [["Sc", "3f", 0.4136, 0, 0], ["Ti", "3g", 0.7382, 0, 0.5], ["Co", "1a", 0, 0, 0], ["Co", "2d", "1/3", "2/3", 0.5]], "relaxed_in": "r²SCAN", "starting_structure": "a calculated one from the Alexandria database"}, "values": {"magnetic_order": "none", "kind_of_order_is_decided_in_this_method": true, "net_moment_μB_per_formula_unit": 0.0}, "ground_state": {"method": "r²SCAN", "program": "dft", "energy_above_hull_meV_per_atom": 107}, "notes_on_the_results": {"notes": ["Another structure of this formula, one from our own calculations in space group Pnma, lies 46 meV per atom below the crystal.", "No lower state came from starting with parallel or opposed spins."]}}